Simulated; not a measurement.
{"formula": "TlSrFeCl5", "space_group": "C2/c", "property": "band gap", "method": {"name": "HSE06, without phonons or spin–orbit coupling, but for the values that name the coupling", "program": "dft", "known_error": "In our tests on 44 magnetic insulators of 3d metals, HSE06 missed the measured gap, mostly an edge of absorption, by 0.7 eV on average, and was usually too wide."}, "notes": ["The least direct gap is taken within one spin.", "HSE06's band edges were sought on its k-mesh, at points where the ground state's bands lie at or near their edges, and where its own levels pointed to a narrower gap. So a place that symmetry doesn't fix is usually taken from those bands, and is only rough.", "Excitations within a partly filled d shell can absorb light far below this gap.", "That is with the moments along c, and is only an estimate, since a magnet's band edges may be other states in the two methods.", "Coordinates of k are in the reciprocal axes of the conventional cell.", "The remaining notes are on the crystal's structure and ground state.", "r²SCAN+U+rVV10 can choose the wrong magnetic order, or give one to a crystal that really has none."], "caution": "The crystal's structure or ground state is in some doubt; see the notes after the results.", "values": {"band_gap_eV": 3.6, "gap_type": "indirect", "valence_top_at": "zone-boundary point k = (0, 1, 0)", "conduction_bottom_at": "zone-boundary point k = (0.5, 0.5, −0.5)", "least_direct_gap_eV": 3.67, "least_direct_gap_at": "near k = (0.22, 1, −0.31)", "band_gap_with_spin_orbit_eV": 3.59, "sizes_of_the_largest_moments_within_atomic_spheres_μB": {"Fe": 3.52}}, "structure": {"cell": {"a": 8.825, "b": 12.257, "c": 9.783, "beta": 111.66}, "sites": [["Tl", "4e", 0, 0.3513, 0.25], ["Sr", "4a", 0, 0, 0], ["Fe", "4e", 0, 0.6796, 0.25], ["Cl", "4e", 0, 0.1065, 0.25], ["Cl", "8f", 0.1266, 0.2102, 0.6301], ["Cl", "8f", 0.1667, 0.4271, 0.9454]], "relaxed_in": "r²SCAN+U+rVV10 (U = 2.5 eV on Fe)", "starting_structure": "a calculated one from the Alexandria database"}, "ground_state": {"method": "r²SCAN+U+rVV10", "program": "dft", "energy_above_hull_meV_per_atom": 101, "band_gap_eV": 2.9, "band_gap_with_spin_orbit_eV": 2.88, "magnetic_order": "ferromagnetic", "kind_of_order_is_decided_in_this_method": false}, "notes_on_the_results": {"notes": ["Both edges belong to the minority spin.", "The gap with spin–orbit coupling is HSE06's, less the 0.01 eV that the coupling takes from the gap in r²SCAN+U+rVV10 on this structure.", "The remaining notes are on the crystal's structure and ground state.", "The magnetic order is undecided, since the lowest states are too close to rank with confidence.", "The gap depends on the order: in r²SCAN+U+rVV10 and on the same k-points, another state, with opposed spins and no net moment, has a gap that is 0.08 eV wider."]}, "run_times": {"this_property": ["HSE06 single point with band energies (16 atoms, 18 k-points, bands at 6 k-points, spin-polarised): 86 s on 16 vCPUs (Intel Xeon)."]}}